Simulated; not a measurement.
{"formula": "ScSbSe", "space_group": "P4/nmm", "property": "optical response and colour of a metal", "method": {"name": "r²SCAN", "program": "dft", "known_error": "In our tests on 21 metals, its reflectance near 633 nm missed the measured one by 4 percentage points in the median, but by 19 to 28 in copper, TiN and AuAl₂, and in an earlier test by 38 in VN."}, "notes": ["The spectrum is that of independent particles, without local fields or spin–orbit coupling. The free electrons' damping isn't calculated, but taken as 0.1 eV. The transitions between bands are smeared by 0.1 eV, and their lifetimes, which would smooth peaks and dips, are left out.", "A reflectance is a flat surface's at normal incidence, and the colour is that of its mirror reflection in daylight. They and ε are means over polarisations. The film is free-standing and has that mean ε, and the sunlight is AM1.5G. The sphere is far smaller than the wavelength, and a value for a range is a mean over photon energy. The dip is the lowest clear local minimum from 390 to 750 nm, and its place is only rough.", "The lowest plasmon is taken as the first energy at which ε₁ rises through zero with an ε₂ under 2, or under 5 if that zero is sharp. The strongest peak of energy loss can lie far higher. Over 8 eV ε₁ often grazes zero, so the plasmon can be many eV wide, and another zero could have counted. Its energy hasn't been tested against measurement."], "structure": {"origin_choice": 2, "cell": {"a": 3.855, "c": 9.831}, "sites": [["Sc", "2c", 0.25, 0.25, 0.1325], ["Sb", "2c", 0.25, 0.25, 0.4415], ["Se", "2c", 0.25, 0.25, 0.8557]], "relaxed_in": "r²SCAN", "starting_structure": "a calculated one from the Alexandria database"}, "values": {"unscreened_plasma_energy_of_free_electrons_eV": 5.06, "least_unscreened_plasma_energy_over_polarisations_eV": 1.28, "polarisation_of_plasmon_and_onset": "across c", "lowest_plasmon_eV": 17.34, "interband_onset_eV": null, "reflectance_percent": {"450 nm": 36, "550 nm": 42, "633 nm": 39, "650 nm": 39}, "permittivity_at_633_nm": {"ε1": 3.6, "ε2": 11}, "dip_in_reflectance": {"wavelength_nm": 410, "reflectance_percent": 31}, "interband_ε2": {"0.5 eV": 11, "0.75 eV": 6.4, "1 eV": 6.7, "1.25 eV": 8.0, "1.5 eV": 9.8, "2 eV": 11, "3 eV": 6.9, "5 eV": 8.6}, "colour_CIELAB": {"L*": 70, "a*": -4, "b*": 6, "C*": 7}, "sunlight_absorbed_by_an_opaque_piece_percent": 50, "daylight_through_a_10_nm_film_percent": 38, "width_of_hyperbolic_range_eV": 0.91, "absorption_of_a_small_sphere_in_water_um2_per_um3": {"400 to 700 nm": 20, "700 to 1350 nm": 9.3}, "mean_interband_ε2_from_800_to_2500_nm": 8.0}, "ground_state": {"method": "r²SCAN", "program": "dft", "energy_above_hull_meV_per_atom": 103, "magnetic_order": "none"}, "notes_on_the_results": {"notes": ["The free electrons' plasma energy is 5.06 eV (6.1 across c and 1.3 along c). The plasmon is given for light polarised across c, where the crystal conducts best. That polarisation's ε₁ first rises through zero at 1.68 eV, but with an ε₂ of 9.6 that is too damped to count as a plasmon. The lowest zero that is sharp, or has little loss, is the plasmon at 17.34 eV. By axis, the lowest plasmons are: none under 8 eV (a zero at 1.68 eV is too damped) across c and 6.31 eV (a zero at 0.28 eV is too damped) along c.", "Up to 8 eV, the mean ε₂ of the transitions between bands has local peaks of 12 at 2.1 eV, 11 at 4.2 eV and 10 at 5.3 eV. For light polarised across c, the ε₂ of the transitions between bands is already over 1 at 0.3 eV, the lowest energy that is looked at, so no onset is given. A clear window, in which it stays under 1 just above the plasmon, is looked for only where the plasmon lies under 5 eV.", "At 633 nm, depending on the polarisation, it reflects 40% across c and 36% along c, a contrast of 4 points.", "Between 0.5 and 5 eV, a small sphere of it in water absorbs with its most prominent peak at 2.88 eV, where its cross-section for each volume is 26 μm² per μm³ and ε is 0.73 + 7.6i for the polarisation that absorbs most. By 5 eV that cross-section has risen further, to 53. The sphere's plasmon needs ε₁ near −3.5 and a small ε₂.", "From 0.38 eV to 1.29 eV the crystal is hyperbolic: ε₁ is negative for one polarisation and positive for another, and in both larger in size than ε₂. The loss matters least at 0.87 eV, where ε is −37 + 11i across c and 14 + 4.5i along c. Its lower end is set by the positive ε₁, and just beyond it ε is 7.4 + 7.7i along c. Its upper end is set by the positive ε₁, and just beyond it ε is 18 + 19i along c."]}, "run_times": {"this_property": ["r²SCAN single point with independent-particle optics (6 atoms, 384 k-points, 52 empty bands): 16 min on 4 vCPUs (AMD EPYC)."]}}